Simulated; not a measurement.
{"formula": "Hf3VGa2N2", "space_group": "P3m1", "property": "electric field gradients and quadrupole couplings", "method": {"name": "r²SCAN", "program": "dft", "known_error": "In our tests on 74 crystals, none a known magnet or with a U, 83 quadrupole couplings lay typically 10% from the measured ones, but small ones can be far off, and in four salts with nearly degenerate d orbitals Fe's Mössbauer splittings were mostly 1.6 to 3 times too large."}, "notes": ["The gradients are for atoms at rest. Vzz is the tensor's principal value of largest size. A coupling is the size of eQVzz/h, for the isotope's tabulated quadrupole moment Q (Stone, IAEA, INDC(NDS)-0833, 2021). A site's number counts its element's sites in the structure's order.", "Spin–orbit coupling is left out, which can move the gradients at and beside Hf. In our tests it moved some heavy elements' by next to nothing, and Bi's in Bi₂Se₃ by over half.", "The gradients are those of the magnetic state, whose order, uneven filling of the orbitals or slight distortion can give a site a gradient or an asymmetry that the structure's symmetry forbids. Where it makes a site's atoms differ, the largest is given. An NQR line leaves out the hyperfine field of that order, which would split it.", "The remaining notes are on the crystal's structure and ground state.", "A non-collinear magnetic order, of which none was calculated, may be lower.", "r²SCAN can give a metal moments that are too large, or that the real one lacks, and can choose the wrong order."], "caution": "Some of these results are doubtful; see the notes after them.", "values": {"sites": {"Hf1": {"Vzz_1e21_V_per_m2": 8.43, "asymmetry": 0.0, "isotope": "177Hf", "quadrupole_coupling_size_MHz": 687, "highest_NQR_line_MHz": 147}, "Hf2": {"Vzz_1e21_V_per_m2": 5.34, "asymmetry": 0.0, "isotope": "177Hf", "quadrupole_coupling_size_MHz": 435, "highest_NQR_line_MHz": 93.3}, "Hf3": {"Vzz_1e21_V_per_m2": 7.11, "asymmetry": 0.0, "isotope": "177Hf", "quadrupole_coupling_size_MHz": 579, "highest_NQR_line_MHz": 124}, "V": {"Vzz_1e21_V_per_m2": -0.02}, "Ga1": {"Vzz_1e21_V_per_m2": -15.2, "asymmetry": 0.0, "Vzz_axis": "along c", "isotope": "69Ga", "quadrupole_coupling_size_MHz": 62.9, "highest_NQR_line_MHz": 31.4}, "Ga2": {"Vzz_1e21_V_per_m2": -14.5, "asymmetry": 0.0, "Vzz_axis": "along c", "isotope": "69Ga", "quadrupole_coupling_size_MHz": 60.1, "highest_NQR_line_MHz": 30.0}, "N1": {"Vzz_1e21_V_per_m2": 0.01}, "N2": {"Vzz_1e21_V_per_m2": -0.19, "asymmetry": 0.0, "isotope": "14N", "quadrupole_coupling_size_MHz": 0.093, "highest_NQR_line_MHz": 0.07}}}, "structure": {"cell": {"a": 3.165, "c": 13.48}, "sites": [["Hf", "1a", 0, 0, 0], ["Hf", "1a", 0, 0, 0.3285], ["Hf", "1b", "1/3", "2/3", 0.5185], ["V", "1b", "1/3", "2/3", 0.8325], ["Ga", "1a", 0, 0, 0.6834], ["Ga", "1b", "1/3", "2/3", 0.165], ["N", "1c", "2/3", "1/3", 0.4237], ["N", "1c", "2/3", "1/3", 0.9068]], "relaxed_in": "r²SCAN", "starting_structure": "a calculated one from the Open Quantum Materials Database"}, "ground_state": {"method": "r²SCAN", "program": "dft", "energy_above_hull_meV_per_atom": 110, "magnetic_order": "antiferromagnetic"}, "notes_on_the_results": {"notes": ["By Löwdin's projections, Ga1's p orbital along the axis of Vzz holds 1.06 electrons, and the two across it 0.65 each on average; Ga2's p orbital along the axis of Vzz holds 1.04 electrons, and the two across it 0.65 each on average. These counts move charge from anions to cations, so they compare only between sites with like neighbours, and to about 0.03 electron. In our tests such counts followed large changes of a gradient, but not always those of about 10%.", "At Hf1, Hf2, Hf3, V, N1 and N2, a coarser mesh of k-points may change the gradient by up to a quarter, or by 0.04 × 10²¹ V/m² where it is small.", "At V the asymmetry comes out as 0.00, and 51V's coupling and highest NQR line as 0.024 and 0.005 MHz. Only Vzz is given as a value, and it shows only that the gradient is near zero, since in a metal so small a one may be mostly the k-mesh's noise.", "At N1 the asymmetry comes out as 0.00, and 14N's coupling and highest NQR line as 0.0074 and 0.0055 MHz. Only Vzz is given as a value, and it shows only that the gradient is near zero, since in a metal so small a one may be mostly the k-mesh's noise."]}, "run_times": {"this_property": ["r²SCAN single point with electric field gradients, 2 runs (16 atoms, spin-polarised): 68 s (512 k-points) and 1.9 min (882 k-points) on 16 vCPUs.", "r²SCAN single point (16 atoms, 512 k-points, spin-polarised): 73 s on 16 vCPUs (AMD EPYC).", "Together these used 68 vCPU-minutes."]}}